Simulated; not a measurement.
{"formula": "WFe2Zn", "space_group": "Fm-3m", "property": "magnetic ground state among collinear orders", "method": {"name": "r²SCAN", "program": "dft", "known_error": "On metals of V to Ni other than oxides and halides in our tests, it told rightly whether a magnet has a net moment or is an antiferromagnet in 82 of 96, made strong magnets' net moments 14% too large on average, and gave moments to 13 of 22 that have no magnetic order. Its competing phases and elements may have used any of our builds. Put on one zero, their energies agreed within 0.13 meV per atom in nine of ten, but about one magnetic run in fifty ended in another state."}, "notes": ["The moments are spins alone, and a site's is that within a sphere whose radius is about 0.4 of its atom's shortest bond.", "The values with spin–orbit coupling rest on a further run, with no atom moved and the spins started along c. All the others leave it out.", "r²SCAN puts the magnetic metals Cr, Fe and Co too low in energy beside many of their compounds, so one that has been made can seem unstable, most of all where that element is among its competing phases.", "Plain r²SCAN's moments in the antiferromagnetic metals that we tested were about right where the measured ones are large, but 1 to 2 μB too high where those are about 2 μB or less. Plain r²SCAN also gives moments, small or large, to many metals that have no magnetic order."], "caution": "Some of these results are doubtful; see the notes after them.", "structure": {"cell": {"a": 5.917}, "sites": [["W", "4a", 0, 0, 0], ["Fe", "8c", 0.25, 0.25, 0.25], ["Zn", "4b", 0.5, 0.5, 0.5]], "relaxed_in": "r²SCAN", "starting_structure": "a calculated one from the Alexandria database"}, "values": {"magnetic_order": "antiferromagnetic", "kind_of_order_is_decided_in_this_method": true, "net_moment_μB_per_formula_unit": 0.0, "site_moments_μB": {"Fe": [2.41, -2.41]}, "with_spin_orbit": {"sizes_of_spin_moments_μB": {"Fe": 2.4}}, "without_it_on_the_same_k_points": {"sizes_of_spin_moments_μB": {"Fe": 2.41}}, "list_of_orders": [{"order": "the ground state's order (spins opposed in 1/3 of the Fe–Fe pairs at 2.97 Å)", "energy_meV_per_magnetic_atom": -310}, {"order": "spins opposed in half of the Fe–Fe pairs at 2.97 Å", "energy_meV_per_magnetic_atom": -177}, {"order": "spins opposed in all of the Fe–Fe pairs at 2.97 Å (1.5 μB on Fe)", "energy_meV_per_magnetic_atom": -45}, {"order": "spins opposed in 2/3 of the Fe–Fe pairs at 2.97 Å", "energy_meV_per_magnetic_atom": -14.2}, {"order": "parallel spins on Fe with W opposed", "energy_meV_per_magnetic_atom": 0}]}, "ground_state": {"method": "r²SCAN", "program": "dft", "energy_above_hull_meV_per_atom": 134}, "notes_on_the_results": {"notes": ["By their coarse meshes of k-points, the list's energies can be several meV off.", "Spins are opposed in 1/3 of the Fe–Fe pairs at 2.96 Å and in 2/3 at 4.18 Å. The spins form alternating (100) layers, 3.0 Å apart.", "This is the lowest state found from eight collinear starts. The list's distances and energies, per Fe, are from rougher runs with fewer k-points, on the structure relaxed from parallel spins. With the two compared states relaxed and with the full k-points, this state lies 315 meV per Fe below the state whose large Fe spins are parallel. The list leaves out further states, from −17.7 up.", "In its magnetic order, a distortion strains the crystal by up to 0.8%, which is averaged out in the structure that is given."]}}